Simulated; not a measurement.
{"formula": "HgWO4", "space_group": "C2/c", "property": "orbital make-up of the electronic states", "method": {"name": "r²SCAN, with Löwdin's projections of the states", "program": "our DFT code", "known_error": "In our tests on 61 crystals, our DFT code and VASP agreed within 0.05 eV on a centre and 1 point on a share nine times in ten, but another choice of orbitals often changes a share by 10 to 60% of itself, and typically moves a centre by 0.1 eV, or by 0.3 for an early metal's d and 0.7 for a metal's p."}, "notes": ["Our DFT code projects the states on free atoms' orbitals, made orthogonal by Löwdin's method, and our own script averages over energy, so counts and shares are approximate.", "A shell's centre is the mean energy of the middle 80% of its filled states, over all its element's atoms, and its marks are the means around their 10% and 90% points. Its count includes its share of the bonds, so a formally empty shell has one too.", "What a shell has below the lowest energy that is counted, as in the 2s bands of N, O and F, is left out, so its count can be short.", "Energies are from the valence-band top, and states are counted down to −12 eV, or −17 for Hg 5d. A shell may have gaps between its marks, so its centre is a mean and needn't be a level. Weight in a distant band can pull a mark far out, and the centre too.", "The shares of the highest filled and the lowest empty state are means over any states that are degenerate with them. Those within 0.3 eV can differ, since a flatter band nearby can outweigh that state.", "These states are calculated without spin–orbit coupling, which would split Hg 5d and W 5d.", "The remaining notes are on the crystal's structure and ground state.", "The gap in r²SCAN is typically 20 to 30% too narrow, by our tests."], "caution": "Some of these results are doubtful; see the notes after them.", "structure": {"cell": {"a": 11.376, "b": 6.074, "c": 5.146, "beta": 112.59}, "sites": [["Hg", "4c", 0.25, 0.25, 0], ["W", "4e", 0, 0.1879, 0.25], ["O", "8f", 0.0962, 0.0918, 0.0301], ["O", "8f", 0.1152, 0.3649, 0.4734]], "relaxed_in": "r²SCAN", "starting_structure": "a measured one from the Crystallography Open Database"}, "values": {"filled_shells": {"Hg 5d": {"electrons_per_atom": 9.8, "centre_eV": -4.94, "lower_mark_eV": -6.4, "upper_mark_eV": -2.6}, "W 5d": {"electrons_per_atom": 3.1, "centre_eV": -4.09, "lower_mark_eV": -6.2, "upper_mark_eV": -2.3}, "O 2p": {"electrons_per_atom": 4.9, "centre_eV": -2.76, "lower_mark_eV": -5.8, "upper_mark_eV": -0.8}}, "shares_within_0.3_eV_of_the_valence_band_top_percent": {"O 2p": 75, "Hg 5d": 15, "W 5d": 1, "the rest": 9}, "shares_within_0.3_eV_of_the_conduction_band_bottom_percent": {"W 5d": 33, "O 2p": 13, "Hg 5d": 3, "the rest": 51}, "shares_of_the_highest_filled_state_percent": {"O 2p": 73, "Hg 5d": 16, "W 5d": 1, "the rest": 10}, "shares_of_the_lowest_empty_state_percent": {"W 5d": 31, "O 2p": 11, "Hg 5d": 3, "the rest": 55}}, "ground_state": {"method": "r²SCAN", "program": "our DFT code", "energy_above_hull_meV_per_atom": 0, "magnetic_order": "none"}, "notes_on_the_results": {"notes": ["The rest of the states lies in shells that aren't named, such as most elements' outer s, or in no orbital, as between the atoms. At the conduction-band bottom it is so large that the named shells are a poor description. Most metals' empty p shells aren't projected on, so their neighbours' counts and shares take in part of that weight."]}, "run_times": {"this_property": ["Our DFT code, r²SCAN single point with density of states (12 atoms, 150 k-points, 1,452-point k-mesh for the density of states): 24 s on 16 vCPUs (AMD EPYC)."]}}